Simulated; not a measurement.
{"property": "hyperfine couplings of a paramagnetic defect, as ESR and ENDOR would see them", "host": "α-Al₂O₃", "formula": "Al2O3", "defect": "an interstitial Fe", "symbol": "Fe_i", "charge": 3, "spin_S": "1/2", "method": "Every coupling is calculated by DFT, and not measured, in the plane-wave PAW program VASP 6.6.1 (a patched build), with the tensors as in Szász, Hornos, Marsman and Gali (Phys. Rev. B 88, 075202). Each is under its method's name: the screened hybrid HSE06; DD-PBE0, an unscreened hybrid with a share of 1/ε∞ = 0.322 of exact exchange (with ε∞ from r²SCAN in our DFT code); the meta-GGA r²SCAN; or the GGA PBEsol. With less exact exchange a trapped carrier tends to spread further. The cell has 190 sites, on r²SCAN's lattice from our DFT code, with the Γ point alone, a cutoff of 400 eV and the PAW files Al_GW, Fe_pv and O. The starting structure and the spin came from an earlier search over sites, shapes and spins, in r²SCAN and HSE06 in our DFT code. HSE06 relaxed it at that spin, aiming at forces under 0.05 eV/Å. Each method was then made self-consistent at that one structure and spin, from HSE06's orbitals. The contact term includes VASP's perturbative term for the core's polarisation at Fe and O, which VASP finds with a GGA's potential in every method. It leaves out the frozen core's polarisation at Al. The calculation is scalar-relativistic, with no spin–orbit coupling, and so has no g shift and no orbital term. It has no vibrations either. Nuclear spins, moments and abundances are from EasySpin's table, after Stone (IAEA INDC(NDS)-0658 and 0650).", "lab_check": "For transition-metal guests' own nuclei, the method missed its check against 28 measured couplings: HSE06's median error in a coupling's size was 39%, with 8 within 30%. DD-PBE0's was 39%, r²SCAN's 51% and PBEsol's 48%. Even the 16 d³ and d⁵ ions of V to Fe, which have little orbital moment, were all too small in size in HSE06, by 30 to 57%. The 5 d⁷ and d⁸ ions of Co, Ni and Cu, whose orbital term is left out, were all too large, by 15 to 216%. For nuclei other than transition-metal guests' own, the method passed its check against 73 measured couplings of 45 centres: HSE06's median error in a coupling's size was 7%, with 65 within 30%. DD-PBE0's was 7%, r²SCAN's 10% and PBEsol's 19%. HSE06's median error in 16 measured quadrupole couplings' sizes was 8%, and 58 of 71 centres had the point group of their source's model. Signs weren't checked, and many of the measured values were read from abstracts or from others' tables. Another 8 measured centres have no finished calculation.", "known_error": "In tests in HSE06 on a few centres, the largest coupling of the atom with the most spin changed by up to 7% in a cell twice as large (5 centres, in SiC, AlN, Si₃N₄ and HfO₂), by up to 3% with a higher cutoff and finer grids (9 centres), and by under 1% when relaxed further (10). In the first two of those tests, weaker couplings changed by up to 11% and 6%. All of those were at the Γ point. For five more centres in smaller cells of InGaZnO₄, In₂O₃ and ZnO, three of them at a mean-value point, the higher cutoff and finer grids changed none by over 4%. In narrower gaps the spin reaches further, and the errors are larger: for Se⁺ in Si, in PBEsol, 512 sites on a mesh changed the nearest Si's coupling by about 20%, and a weaker one by over a factor of two. Each PAW file was tested on a few small radicals or free ions, against all-electron X2C in PySCF in the same functional, with the coupling's operator by our own code. Each isotope below has VASP's error in a for the worst test with s-like spin, and for the worst with pure p or d spin, whose a comes from polarisation alone, where there was such a test. Those errors are percentages of the all-electron HSE06 value, and a positive one lies on the side away from zero. With p or d spin, much of r²SCAN's and PBEsol's difference from HSE06 in a is this error in the core's treatment, so b and the atoms' spins compare the functionals more fairly. The field gradients weren't tested in that way. Quadrupole couplings of B, Zn, Ga, Ge and In may be somewhat off. Searching 47 defects again, with three times the random moves, found a state that was over 0.1 eV lower at 5 of their 154 stable charges (3%), all in oxides.", "definitions": "Couplings are for H = S·A·I, with the state's whole spin S, and include the sign of the isotope's magnetic moment. The isotropic part a is the contact term. The axial part b is half of the dipolar principal value of largest size, so an axial tensor has a + 2b along its axis and a − b across it. At g = 2, 28.0 MHz splits a line by 1 mT. Vzz is the electric field gradient's principal value of largest size, and η is |Vxx − Vyy|/|Vzz|. In the methods other than HSE06, b and Vzz are from the principal values whose axes lie nearest to HSE06's. An atom's spin is the net spin, in electrons, of all the space that is nearer to it than to any other atom, so a vacancy's is shared among its neighbours. The parts by angular momentum are those within its PAW sphere, which misses much of a diffuse orbital and can take in some of a neighbour's. Places are in Å from the defect's middle. They and the axes are in the Cartesian frame of the primitive cell below. A small v is a vacancy.", "notes": ["Spin lies in the d shell of Fe. Except in high-spin d⁵ and octahedral d³, the missing orbital term can change its couplings by up to a factor of three, or even their sign.", "The quadrupole coupling of Al may be somewhat too small, through its PAW file."], "structure_in_HSE06": {"in_words": "One Fe lies between the sites, with 6 O at 1.88 to 1.89 Å and 2 Al at 2.27 Å.", "atoms_as_element_x_y_z_spin": ["Fe 0.00 0.00 0.00 0.98", "O 1.55 0.03 1.06 0.01", "O -1.55 -0.03 -1.06 0.01", "O -0.75 -1.37 1.06 0.00", "O 0.75 1.37 -1.06 0.00", "O -0.81 1.34 1.06 0.00", "O 0.81 -1.34 -1.06 0.00", "Al 0.00 0.00 -2.27 0.00", "Al 0.00 0.00 2.27 0.00"]}, "spin_on_all_atoms_by_element": {"HSE06": {"Al": 0.0, "Fe": 0.97, "O": 0.02}, "DD-PBE0": {"Al": 0.0, "Fe": 0.99, "O": 0.01}, "r²SCAN": {"Al": 0.0, "Fe": 0.93, "O": 0.06}, "PBEsol": {"Al": 0.01, "Fe": 0.89, "O": 0.1}}, "isotopes": {"⁵⁷Fe": {"I": "1/2", "γ/2π_MHz/T": 1.379, "natural_abundance_percent": 2.119, "tests_on_radicals": {"with pure d spin": {"all_electron_a_in_HSE06_MHz": -40.0, "VASP's_error_percent": {"HSE06": -3, "r²SCAN": 23, "PBEsol": 2}}}}, "¹⁷O": {"I": "5/2", "γ/2π_MHz/T": -5.774, "Q_barn": -0.0256, "natural_abundance_percent": 0.038, "tests_on_radicals": {"with s-like spin": {"all_electron_a_in_HSE06_MHz": -275, "VASP's_error_percent": {"HSE06": 3, "r²SCAN": 15, "PBEsol": 6}}, "with pure p spin": {"all_electron_a_in_HSE06_MHz": -58.8, "VASP's_error_percent": {"HSE06": 5, "r²SCAN": 69, "PBEsol": 19}}, "VASP's_error_in_b_in_HSE06_percent": 2}}, "²⁷Al": {"I": "5/2", "γ/2π_MHz/T": 11.103, "Q_barn": 0.1466, "natural_abundance_percent": 100.0, "tests_on_radicals": {"with s-like spin": {"all_electron_a_in_HSE06_MHz": 640, "VASP's_error_percent": {"HSE06": -1, "r²SCAN": -5, "PBEsol": 0}}, "with pure p spin": {"all_electron_a_in_HSE06_MHz": -118, "VASP's_error_percent": {"HSE06": 4, "r²SCAN": 11, "PBEsol": -4}}, "VASP's_error_in_b_in_HSE06_percent": 0}}}, "about_the_shells": "No symmetry was imposed on the runs. The approximate point group has those of the crystal's operations that keep the nearby atoms within 0.07 Å (0.2 Å in a flexible network, if its bonds match), and the main spins and their couplings within 15%, in HSE06 or on a mesh if one was run. Spins and tensors are averaged over it, since the supercell and its k-point often have less symmetry than the defect. Where they split like nuclei by more than that, the group found is too low. A shell is the nuclei of one element that lie about as far from the defect's middle and whose principal values match within about 5% of the largest, by symmetry or by chance. Its values are their mean, and its place, neighbours and axis are those of one of them. Only the defect's own atoms, those with the most spin and the most strongly coupled are given, and none that lies nearly as close to the defect's image in the next cell. The values are for one frozen structure, whose spin can be gathered on fewer atoms than ESR finds. A real centre that hops or tunnels between like distortions shows their average, and one on another of the host's sites may differ.", "approximate_point_group": "Ci", "shells": [{"nucleus": "⁵⁷Fe", "count": 1, "role": "the defect's own and the one with the most spin in HSE06", "place_Å": "0.00 0.00 0.00", "neighbours": "6 O at 1.88 to 1.89 Å and 2 Al at 2.27 Å", "spin_on_each_atom": {"HSE06": 0.975, "DD-PBE0": 0.987, "r²SCAN": 0.932, "PBEsol": 0.891}, "spin_in_its_sphere_in_HSE06": {"s": 0.006, "p": 0.011, "d": 0.963}, "isotropic_a_MHz": {"HSE06": -14.2, "DD-PBE0": -14.6, "r²SCAN": -12.0, "PBEsol": -14.6}, "core's_part_of_a_in_HSE06_MHz": -32.3, "axial_b_MHz": {"HSE06": 16.2, "DD-PBE0": 15.7, "r²SCAN": 12.8, "PBEsol": 17.9}, "principal_values_in_HSE06_MHz": [-43.8, 18.1, -17.0]}, {"nucleus": "¹⁷O", "count": 2, "place_Å": "1.55 0.03 1.06", "from_the_nearest_atom_with_the_most_spin_Å": 1.88, "neighbours": "1 Fe at 1.88 Å and 4 Al at 1.91 to 2.16 Å", "spin_on_each_atom": {"HSE06": 0.01, "DD-PBE0": 0.007, "r²SCAN": 0.018, "PBEsol": 0.025}, "spin_in_its_sphere_in_HSE06": {"p": 0.005}, "isotropic_a_MHz": {"HSE06": 0.25, "DD-PBE0": 0.63, "r²SCAN": -1.27, "PBEsol": -0.64}, "core's_part_of_a_in_HSE06_MHz": 1.0, "axial_b_MHz": {"HSE06": -5.08, "DD-PBE0": -4.84, "r²SCAN": -5.36, "PBEsol": -6.2}, "principal_values_in_HSE06_MHz": [-9.91, 7.7, 2.95], "axis_of_b_in_HSE06": "0.09 0.97 -0.22", "quadrupole_coupling_eQVzz/h_MHz": {"HSE06": -2.92, "DD-PBE0": -2.88, "r²SCAN": -2.92, "PBEsol": -2.95}, "η_in_HSE06": 0.63}, {"nucleus": "²⁷Al", "count": 2, "place_Å": "2.47 1.40 -0.25", "from_the_nearest_atom_with_the_most_spin_Å": 2.85, "neighbours": "6 O at 1.80 to 2.10 Å", "spin_on_each_atom": {"HSE06": 0.002, "DD-PBE0": 0.002, "r²SCAN": 0.002, "PBEsol": 0.003}, "spin_in_its_sphere_in_HSE06": {"s": 0.001, "p": 0.001}, "isotropic_a_MHz": {"HSE06": 6.83, "DD-PBE0": 6.34, "r²SCAN": 7.76, "PBEsol": 9.51}, "axial_b_MHz": {"HSE06": 1.22, "DD-PBE0": 1.19, "r²SCAN": 1.28, "PBEsol": 1.42}, "principal_values_in_HSE06_MHz": [9.27, 5.66, 5.55], "axis_of_b_in_HSE06": "0.90 0.44 -0.03", "quadrupole_coupling_eQVzz/h_MHz": {"HSE06": -3.06, "DD-PBE0": -3.08, "r²SCAN": -2.92, "PBEsol": -2.96}, "η_in_HSE06": 0.6}, {"nucleus": "¹⁷O", "count": 2, "place_Å": "-0.75 -1.37 1.06", "from_the_nearest_atom_with_the_most_spin_Å": 1.88, "neighbours": "1 Fe at 1.88 Å and 4 Al at 1.91 to 2.15 Å", "spin_on_each_atom": {"HSE06": 0.001, "DD-PBE0": 0.0, "r²SCAN": 0.009, "PBEsol": 0.013}, "spin_in_its_sphere_in_HSE06": {"p": -0.002}, "isotropic_a_MHz": {"HSE06": 0.61, "DD-PBE0": 1.03, "r²SCAN": -0.39, "PBEsol": -0.12}, "core's_part_of_a_in_HSE06_MHz": -0.28, "axial_b_MHz": {"HSE06": -3.58, "DD-PBE0": -3.49, "r²SCAN": -3.92, "PBEsol": -4.32}, "principal_values_in_HSE06_MHz": [7.02, -6.56, 1.37], "axis_of_b_in_HSE06": "0.86 -0.43 0.26", "quadrupole_coupling_eQVzz/h_MHz": {"HSE06": -3.05, "DD-PBE0": -3.0, "r²SCAN": -3.06, "PBEsol": -3.11}, "η_in_HSE06": 0.88}, {"nucleus": "¹⁷O", "count": 2, "place_Å": "-0.81 1.34 1.06", "from_the_nearest_atom_with_the_most_spin_Å": 1.89, "neighbours": "1 Fe at 1.89 Å and 4 Al at 1.90 to 2.14 Å", "spin_on_each_atom": {"HSE06": -0.003, "DD-PBE0": -0.004, "r²SCAN": -0.001, "PBEsol": 0.002}, "spin_in_its_sphere_in_HSE06": {"p": -0.005}, "isotropic_a_MHz": {"HSE06": -0.79, "DD-PBE0": -0.48, "r²SCAN": -1.91, "PBEsol": -1.39}, "core's_part_of_a_in_HSE06_MHz": -0.75, "axial_b_MHz": {"HSE06": -2.67, "DD-PBE0": -2.63, "r²SCAN": -2.77, "PBEsol": -2.67}, "principal_values_in_HSE06_MHz": [-6.14, 4.06, -0.3], "quadrupole_coupling_eQVzz/h_MHz": {"HSE06": -3.07, "DD-PBE0": -3.03, "r²SCAN": -3.1, "PBEsol": -3.17}, "η_in_HSE06": 0.92}, {"nucleus": "²⁷Al", "count": 2, "place_Å": "-2.45 1.44 -0.24", "from_the_nearest_atom_with_the_most_spin_Å": 2.85, "neighbours": "6 O at 1.80 to 2.10 Å", "spin_on_each_atom": {"HSE06": 0.001, "DD-PBE0": 0.001, "r²SCAN": 0.001, "PBEsol": 0.001}, "isotropic_a_MHz": {"HSE06": 3.09, "DD-PBE0": 2.94, "r²SCAN": 2.5, "PBEsol": 3.12}, "axial_b_MHz": {"HSE06": 1.03, "DD-PBE0": 1.02, "r²SCAN": 1.01, "PBEsol": 1.07}, "principal_values_in_HSE06_MHz": [5.16, 2.1, 2.02], "axis_of_b_in_HSE06": "0.85 -0.52 -0.01", "quadrupole_coupling_eQVzz/h_MHz": {"HSE06": -2.99, "DD-PBE0": -3.02, "r²SCAN": -2.85, "PBEsol": -2.87}, "η_in_HSE06": 0.53}, {"nucleus": "²⁷Al", "count": 2, "place_Å": "0.00 0.00 -2.27", "from_the_nearest_atom_with_the_most_spin_Å": 2.27, "neighbours": "6 O at 1.80 to 1.97 Å and 1 Fe at 2.27 Å", "spin_on_each_atom": {"HSE06": -0.001, "DD-PBE0": -0.001, "r²SCAN": -0.002, "PBEsol": -0.002}, "isotropic_a_MHz": {"HSE06": -3.07, "DD-PBE0": -2.77, "r²SCAN": -4.5, "PBEsol": -4.53}, "axial_b_MHz": {"HSE06": 1.41, "DD-PBE0": 1.45, "r²SCAN": 1.24, "PBEsol": 1.18}, "principal_values_in_HSE06_MHz": [-4.53, -4.44, -0.25], "axis_of_b_in_HSE06": "-0.05 0.05 1.00", "quadrupole_coupling_eQVzz/h_MHz": {"HSE06": -1.57, "DD-PBE0": -1.47, "r²SCAN": -1.74, "PBEsol": -2.15}, "η_in_HSE06": 0.06}, {"nucleus": "¹⁷O", "count": 2, "place_Å": "1.43 -2.74 1.08", "from_the_nearest_atom_with_the_most_spin_Å": 3.27, "neighbours": "4 Al at 1.85 to 1.97 Å", "spin_on_each_atom": {"HSE06": 0.001, "DD-PBE0": 0.0, "r²SCAN": 0.001, "PBEsol": 0.003}, "spin_in_its_sphere_in_HSE06": {"p": 0.001}, "isotropic_a_MHz": {"HSE06": -1.12, "DD-PBE0": -1.01, "r²SCAN": -1.39, "PBEsol": -1.71}, "core's_part_of_a_in_HSE06_MHz": 0.07, "axial_b_MHz": {"HSE06": -0.43, "DD-PBE0": -0.4, "r²SCAN": -0.52, "PBEsol": -0.74}, "principal_values_in_HSE06_MHz": [-1.97, -0.7, -0.68], "axis_of_b_in_HSE06": "-0.47 0.84 -0.27", "quadrupole_coupling_eQVzz/h_MHz": {"HSE06": 2.54, "DD-PBE0": 2.54, "r²SCAN": 2.43, "PBEsol": 2.38}, "η_in_HSE06": 0.4}], "agreement_between_methods": {"about": "Each is against HSE06. The overlap is 1 − Σ|s − s′|/Σ(|s| + |s′|) over all atoms, and is 1 where their spins are the same. The counts and the mean are over the shells above that have a principal value of 5 MHz or more in HSE06, and the mean is of the changes' sizes, in the principal value whose axis lies nearest to that of HSE06's largest.", "DD-PBE0": {"overlap_of_the_atoms'_spins": 0.99, "shells_with_the_same_sign_of_a": "6 of 6", "same_strongest_shell": true, "mean_change_in_the_largest_principal_value_percent": 6}, "r²SCAN": {"overlap_of_the_atoms'_spins": 0.96, "shells_with_the_same_sign_of_a": "4 of 6", "same_strongest_shell": true, "mean_change_in_the_largest_principal_value_percent": 16}, "PBEsol": {"overlap_of_the_atoms'_spins": 0.92, "shells_with_the_same_sign_of_a": "4 of 6", "same_strongest_shell": true, "mean_change_in_the_largest_principal_value_percent": 18}}, "host_crystal": {"space_group": "R-3c", "primitive_cell_Å": ["-4.7596 0.0000 0.0000", "2.3798 -4.1219 0.0000", "-2.3798 1.3740 4.3321"], "supercell_matrix": [[-2, -3, -1], [0, 2, -1], [3, 0, -1]], "nearest_image_Å": 12.7}, "run_times": ["a rough start in PBEsol or PBEsol+U, an HSE06 relaxation, and the couplings in HSE06 and then in the three other methods, in VASP (191 atoms): 9,584 s on 16 vCPUs (AMD EPYC)."]}